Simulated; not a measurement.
{"material": "amorphous Sc₂O₃ on monolayer WSe₂", "family": "amorphous insulators on monolayer channels", "design": {"channel": "WSe2", "host": "Sc", "guest": null, "share": 0.3, "nitrogen": 0}, "what": "one periodic stack of amorphous Sc₂O₃ and monolayer WSe₂, with two interfaces", "formula": "Sc50W12H8O79Se24", "method": "A stack is periodic, with one perfect trigonal prismatic sheet of 12 formula units between the two faces of a film of the insulator. The film was melted and quenched alone by the learned potential PET-MAD, with every mass set to 25 u, and four hydrogens on each face, which extra anions balance (two H₂O in an oxide). Restraints kept it within 21 Å, the anions apart, and each hydrogen on an anion near its face. That potential, with D3's dispersion, laid the sheet on the film and set the stack's height. Then r²SCAN+rVV10 relaxed its atoms for up to about eight steps at Γ, and r²SCAN at one other k-point lined up the sheet and the film's middle by the potentials at their atoms. The insulator's edges are medians over 6 cells of the glass alone, which PET-MAD quenched and r²SCAN relaxed. They are from PBE0 with 1/ε∞ of exact exchange, in one snapshot of PET-MAD's zero-point and 300 K vibrations. The sheet is cut from the 2H crystal, as r²SCAN+rVV10 relaxes that. Its edges are the free sheet's in HSE06, each moved as spin–orbit coupling moves r²SCAN's. The code is our DFT code, but for the crystal, the spin–orbit shifts and the glass's ε∞, which are VASP's.", "check_against_measurements": {"summary": "This method failed its check, against 20 barriers for holes by photoemission on MoS₂ and WS₂ of one or more layers. A change of insulator was 1.31 eV off (root mean square), where 0.5 was allowed and predicting no change gives 1.28. The values were 1.0 eV off, and the worst, one each of TiO₂ and ZnO, 2.5 eV. Three changes of channel on silica were 0.95 eV off, against 0.57. Six conduction edges by internal photoemission were from 0.4 eV too low to 1.4 eV too high. These figures are from before hydrogen was tethered to the anions in the melt. The channel's gap, which the barrier for electrons subtracts, is unchecked, as are the density, the permittivity and the bonds.", "properties": {}}, "caveats": ["The barriers rest on the dipoles of the film's faces, which the potential and the assumed amount of hydrogen set, and the standard errors leave that out. The potential feels no long-range field, and nothing keeps a film unpolarised. So a stack's barriers are for the film's middle, between faces whose own can differ by 2 eV. An insulator that is grown on a sheet may meet it quite differently, and its screening of the sheet's gap isn't included.", "A stack has a gap if r²SCAN gives it over 0.3 eV at its one k-point. The others are averaged in, and the mean is unsound if they are the majority.", "By our own rule, a cell is partly crystallised if its cations' strongest Bragg peak is over half a perfect crystal's. Glassy ones have 0.15 to 0.4 of it, and some lie between.", "The hybrid's gaps of these glasses can miss those of real films by about 2 eV either way. Silica's is 9.9 eV against a measured 8.9 (Afanas'ev and Stesmans, 2000).", "The quick quench leaves defects in some films, such as molecules of water, or silicon with under four anions."], "this_stack": {"electron_barrier_ev": 1.411, "hole_barrier_ev": 2.603, "r2scan_gap_at_one_k_point_ev": 2.239}, "mean_of_all_stacks": {"electron_barrier_ev": 1.898, "hole_barrier_ev": 2.117, "percent_with_a_gap": 100.0}, "partly_crystallised": false, "strongest_bragg_peak_of_the_cations": 0.33, "closest_pair_across_without_hydrogen": {"atoms": "Se–O", "angstrom": 2.75}, "hydrogens_on_no_anion": 0, "quench_ps": 14.7, "structure_from_learned_potential": {"lattice_angstrom": [[11.424, 0.0, 0.0], [-5.712, 9.894, 0.0], [0.0, 0.0, 22.923]], "sites_fractional": [["W", 0.1678, 0.6597, 0.0636], ["Se", 0.8345, 0.3267, 0.9927], ["Se", 0.832, 0.3267, 0.1364], ["W", 0.3338, 0.9925, 0.0627], ["Se", 0.0022, 0.66, 0.9907], ["Se", 0.0016, 0.6602, 0.1361], ["W", 0.1691, 0.1593, 0.0644], ["Se", 0.836, 0.8268, 0.991], ["Se", 0.8341, 0.8253, 0.1363], ["W", 0.3358, 0.4932, 0.0637], ["Se", 0.003, 0.1619, 0.9935], ["Se", 0.0014, 0.1592, 0.1371], ["W", 0.5008, 0.8255, 0.0633], ["Se", 0.1667, 0.491, 0.9926], ["Se", 0.1699, 0.4946, 0.1367], ["W", 0.502, 0.3272, 0.0611], ["Se", 0.1672, 0.9932, 0.9906], ["Se", 0.1688, 0.9927, 0.1363], ["W", 0.6682, 0.6604, 0.0628], ["Se", 0.3327, 0.3257, 0.9901], ["Se", 0.3385, 0.3269, 0.1347], ["W", 0.8348, 0.9921, 0.0643], ["Se", 0.5008, 0.6595, 0.9905], ["Se", 0.5024, 0.6602, 0.1359], ["W", 0.6667, 0.1596, 0.0636], ["Se", 0.334, 0.8249, 0.9903], ["Se", 0.3348, 0.8268, 0.1355], ["W", 0.8349, 0.4946, 0.0633], ["Se", 0.5013, 0.1583, 0.9897], ["Se", 0.4996, 0.1615, 0.134], ["W", 0.0014, 0.8264, 0.0636], ["Se", 0.67, 0.4949, 0.9895], ["Se", 0.6658, 0.4925, 0.1346], ["W", 0.001, 0.3272, 0.0654], ["Se", 0.6682, 0.9934, 0.9915], ["Se", 0.6674, 0.9925, 0.1355], ["Sc", 0.5246, 0.7542, 0.6256], ["O", 0.976, 0.3078, 0.8832], ["O", 0.3236, 0.3265, 0.4891], ["Sc", 0.974, 0.6571, 0.6215], ["O", 0.0621, 0.1466, 0.4413], ["Sc", 0.2192, 0.7225, 0.6982], ["O", 0.6871, 0.5319, 0.4058], ["O", 0.5126, 0.5264, 0.3182], ["Sc", 0.7954, 0.8294, 0.719], ["O", 0.6232, 0.0021, 0.6625], ["Sc", 0.9974, 0.9868, 0.8258], ["O", 0.8955, 0.1707, 0.3535], ["O", 0.503, 0.1164, 0.5685], ["Sc", 0.8141, 0.8532, 0.5664], ["Sc", 0.2845, 0.7292, 0.5407], ["O", 0.1011, 0.1977, 0.817], ["O", 0.9823, 0.3671, 0.2685], ["O", 0.6159, 0.1097, 0.4494], ["O", 0.681, 0.3254, 0.6777], ["Sc", 0.6624, 0.5284, 0.6494], ["O", 0.8613, 0.0207, 0.7629], ["Sc", 0.151, 0.4132, 0.8265], ["O", 0.5675, 0.5675, 0.5003], ["Sc", 0.6592, 0.2999, 0.5844], ["O", 0.256, 0.1213, 0.3287], ["Sc", 0.0452, 0.8556, 0.4935], ["Sc", 0.1031, 0.1987, 0.5269], ["Sc", 0.039, 0.3083, 0.4062], ["Sc", 0.3609, 0.1704, 0.5459], ["O", 0.8511, 0.0055, 0.8748], ["O", 0.8356, 0.6694, 0.689], ["Sc", 0.5633, 0.7717, 0.4835], ["O", 0.496, 0.6709, 0.4085], ["O", 0.987, 0.3218, 0.7693], ["Sc", 0.3582, 0.2696, 0.6732], ["O", 0.4803, 0.0632, 0.3571], ["Sc", 0.1061, 0.9317, 0.315], ["Sc", 0.3426, 0.3405, 0.2973], ["O", 0.4096, 0.6478, 0.5446], ["O", 0.4933, 0.8606, 0.8304], ["O", 0.251, 0.9165, 0.2733], ["O", 0.7761, 0.8007, 0.3504], ["O", 0.7384, 0.9733, 0.4329], ["Sc", 0.9075, 0.4565, 0.3251], ["O", 0.3424, 0.4409, 0.8173], ["Sc", 0.6034, 0.33, 0.7613], ["O", 0.6995, 0.1536, 0.7775], ["O", 0.7926, 0.5171, 0.585], ["Sc", 0.4107, 0.4702, 0.5553], ["Sc", 0.577, 0.7307, 0.3307], ["Sc", 0.9014, 0.9916, 0.3845], ["O", 0.7204, 0.3203, 0.3568], ["Sc", 0.1041, 0.9777, 0.63], ["Sc", 0.9653, 0.4023, 0.5394], ["Sc", 0.8578, 0.7099, 0.3933], ["Sc", 0.237, 0.9795, 0.7492], ["O", 0.1269, 0.3865, 0.5513], ["O", 0.3676, 0.1155, 0.4603], ["O", 0.6582, 0.6855, 0.6117], ["O", 0.285, 0.7999, 0.3774], ["O", 0.5326, 0.4503, 0.7194], ["O", 0.4026, 0.6925, 0.2767], ["O", 0.2081, 0.3121, 0.24], ["O", 0.3919, 0.9279, 0.7279], ["O", 0.4972, 0.3632, 0.6001], ["Sc", 0.856, 0.164, 0.8224], ["Sc", 0.5752, 0.2551, 0.4264], ["O", 0.9745, 0.8117, 0.5784], ["O", 0.2391, 0.3393, 0.7144], ["Sc", 0.4103, 0.5423, 0.7389], ["O", 0.6493, 0.356, 0.4996], ["Sc", 0.755, 0.0936, 0.4996], ["O", 0.0479, 0.4867, 0.3892], ["O", 0.9129, 0.2771, 0.4727], ["Sc", 0.4919, 0.4954, 0.4199], ["Sc", 0.4097, 0.1089, 0.2856], ["Sc", 0.1778, 0.3957, 0.6379], ["O", 0.0425, 0.9076, 0.4026], ["O", 0.3546, 0.7994, 0.6228], ["O", 0.5109, 0.315, 0.8431], ["O", 0.5912, 0.9135, 0.3258], ["O", 0.2817, 0.621, 0.7529], ["O", 0.8079, 0.4605, 0.7768], ["O", 0.3922, 0.1884, 0.7488], ["O", 0.6597, 0.8983, 0.56], ["O", 0.1496, 0.7665, 0.7788], ["O", 0.9393, 0.6459, 0.464], ["O", 0.4439, 0.8496, 0.4874], ["Sc", 0.5828, 0.9589, 0.7493], ["Sc", 0.0429, 0.1788, 0.7278], ["O", 0.488, 0.3019, 0.2632], ["O", 0.5884, 0.7659, 0.7194], ["O", 0.981, 0.667, 0.3442], ["O", 0.1283, 0.8295, 0.6699], ["Sc", 0.7457, 0.5605, 0.4999], ["O", 0.7978, 0.239, 0.576], ["O", 0.8842, 0.9526, 0.6492], ["Sc", 0.3876, 0.9501, 0.4371], ["O", 0.9738, 0.2562, 0.662], ["Sc", 0.0449, 0.2155, 0.2839], ["O", 0.9955, 0.024, 0.3009], ["O", 0.909, 0.0745, 0.5503], ["O", 0.1832, 0.5766, 0.8683], ["O", 0.3147, 0.0848, 0.6361], ["Sc", 0.9389, 0.6573, 0.7588], ["O", 0.1946, 0.03, 0.8274], ["O", 0.8255, 0.7878, 0.4847], ["O", 0.2012, 0.817, 0.4852], ["O", 0.9002, 0.8038, 0.7881], ["Sc", 0.4454, 0.001, 0.6395], ["O", 0.1533, 0.0453, 0.5389], ["O", 0.1964, 0.3177, 0.3575], ["Sc", 0.3079, 0.2442, 0.8161], ["O", 0.2314, 0.2652, 0.6046], ["Sc", 0.3919, 0.8577, 0.3029], ["O", 0.7928, 0.5035, 0.2672], ["Sc", 0.2534, 0.1835, 0.4127], ["Sc", 0.6808, 0.0838, 0.3701], ["O", 0.4525, 0.3172, 0.3831], ["O", 0.0123, 0.5583, 0.6931], ["Sc", 0.2827, 0.7304, 0.8235], ["O", 0.3775, 0.547, 0.6467], ["O", 0.4993, 0.0161, 0.2397], ["O", 0.0853, 0.5989, 0.5712], ["Sc", 0.8161, 0.0896, 0.6252], ["Sc", 0.1042, 0.6761, 0.4099], ["Sc", 0.6254, 0.4301, 0.3189], ["Sc", 0.8699, 0.3654, 0.7183], ["O", 0.121, 0.0552, 0.7133], ["H", 0.3326, 0.6019, 0.2678], ["H", 0.7805, 0.5008, 0.2255], ["H", 0.5934, 0.0432, 0.2382], ["H", 0.0377, 0.4229, 0.2367], ["H", 0.5477, 0.8554, 0.8613], ["H", 0.8639, 0.0233, 0.9162], ["H", 0.5547, 0.3784, 0.8744], ["H", 0.9626, 0.3815, 0.8945]]}, "structure_after_r2scan": {"lattice_angstrom": [[11.424, 0.0, 0.0], [-5.712, 9.894, 0.0], [0.0, 0.0, 22.923]], "sites_fractional": [["W", 0.1614, 0.6542, 0.0653], ["Se", 0.8274, 0.3211, 0.9938], ["Se", 0.8243, 0.3208, 0.1388], ["W", 0.3274, 0.9872, 0.0645], ["Se", 0.9952, 0.6546, 0.9924], ["Se", 0.9945, 0.6541, 0.1385], ["W", 0.1626, 0.1547, 0.066], ["Se", 0.8294, 0.8211, 0.9923], ["Se", 0.8265, 0.8191, 0.1382], ["W", 0.3281, 0.4869, 0.0648], ["Se", 0.9966, 0.1572, 0.9948], ["Se", 0.9942, 0.1531, 0.1392], ["W", 0.4934, 0.8199, 0.0648], ["Se", 0.1593, 0.4857, 0.9936], ["Se", 0.1635, 0.489, 0.1387], ["W", 0.4953, 0.3215, 0.0621], ["Se", 0.16, 0.9876, 0.9923], ["Se", 0.1622, 0.988, 0.1386], ["W", 0.6608, 0.6541, 0.064], ["Se", 0.3257, 0.32, 0.9907], ["Se", 0.3328, 0.3219, 0.1364], ["W", 0.8281, 0.9868, 0.0655], ["Se", 0.4933, 0.6537, 0.9913], ["Se", 0.495, 0.6538, 0.1375], ["W", 0.6597, 0.1536, 0.0651], ["Se", 0.3266, 0.8196, 0.9916], ["Se", 0.328, 0.8214, 0.1378], ["W", 0.8273, 0.4884, 0.0652], ["Se", 0.4942, 0.1521, 0.9906], ["Se", 0.4932, 0.1569, 0.136], ["W", 0.9948, 0.8209, 0.0656], ["Se", 0.6635, 0.4894, 0.9905], ["Se", 0.6585, 0.4867, 0.1368], ["W", 0.9936, 0.3214, 0.0671], ["Se", 0.661, 0.9873, 0.9925], ["Se", 0.6608, 0.9865, 0.1375], ["Sc", 0.5276, 0.7578, 0.6247], ["O", 0.9777, 0.3058, 0.8839], ["O", 0.3259, 0.3284, 0.488], ["Sc", 0.9764, 0.6582, 0.6205], ["O", 0.0634, 0.1466, 0.4409], ["Sc", 0.222, 0.7237, 0.6974], ["O", 0.6884, 0.5288, 0.4058], ["O", 0.5148, 0.5264, 0.3172], ["Sc", 0.7994, 0.8323, 0.7187], ["O", 0.6241, 0.0014, 0.6611], ["Sc", 1.0, 0.9894, 0.8248], ["O", 0.895, 0.1688, 0.3537], ["O", 0.5045, 0.1174, 0.5675], ["Sc", 0.8159, 0.8546, 0.5652], ["Sc", 0.2871, 0.7299, 0.5398], ["O", 0.104, 0.2002, 0.8161], ["O", 0.9804, 0.3647, 0.2698], ["O", 0.6175, 0.1121, 0.4485], ["O", 0.6812, 0.3247, 0.6773], ["Sc", 0.6649, 0.5317, 0.6481], ["O", 0.8655, 0.0231, 0.7622], ["Sc", 0.1519, 0.4136, 0.8271], ["O", 0.5703, 0.5694, 0.4992], ["Sc", 0.6603, 0.3006, 0.5843], ["O", 0.2577, 0.1198, 0.3288], ["Sc", 0.0483, 0.8579, 0.4928], ["Sc", 0.1038, 0.1992, 0.5263], ["Sc", 0.0399, 0.3075, 0.4053], ["Sc", 0.3629, 0.1731, 0.5453], ["O", 0.8541, 0.0061, 0.8739], ["O", 0.838, 0.6716, 0.6878], ["Sc", 0.5656, 0.773, 0.4816], ["O", 0.4959, 0.6701, 0.4075], ["O", 0.9889, 0.3234, 0.7693], ["Sc", 0.3605, 0.2723, 0.672], ["O", 0.4804, 0.0626, 0.3569], ["Sc", 0.1069, 0.9301, 0.3158], ["Sc", 0.3416, 0.3393, 0.2968], ["O", 0.4125, 0.6499, 0.5434], ["O", 0.4955, 0.8619, 0.8294], ["O", 0.2507, 0.9143, 0.273], ["O", 0.775, 0.7988, 0.3503], ["O", 0.7357, 0.9713, 0.4329], ["Sc", 0.9065, 0.4546, 0.326], ["O", 0.3428, 0.4411, 0.8155], ["Sc", 0.6045, 0.3333, 0.7603], ["O", 0.7037, 0.154, 0.7758], ["O", 0.7946, 0.517, 0.5845], ["Sc", 0.4135, 0.4729, 0.5541], ["Sc", 0.5766, 0.7295, 0.3291], ["Sc", 0.9008, 0.9898, 0.3852], ["O", 0.7182, 0.318, 0.3538], ["Sc", 0.1042, 0.9775, 0.6298], ["Sc", 0.9653, 0.403, 0.5374], ["Sc", 0.8574, 0.709, 0.3934], ["Sc", 0.2391, 0.9816, 0.7483], ["O", 0.1268, 0.3864, 0.5502], ["O", 0.3689, 0.1176, 0.4597], ["O", 0.6587, 0.6862, 0.6096], ["O", 0.2864, 0.8006, 0.3773], ["O", 0.5339, 0.4517, 0.7176], ["O", 0.4006, 0.6894, 0.2762], ["O", 0.2054, 0.3095, 0.24], ["O", 0.3945, 0.9306, 0.7265], ["O", 0.5002, 0.3651, 0.5992], ["Sc", 0.8582, 0.1647, 0.8222], ["Sc", 0.5766, 0.257, 0.4248], ["O", 0.9753, 0.8122, 0.5777], ["O", 0.2411, 0.3418, 0.7126], ["Sc", 0.4114, 0.5441, 0.738], ["O", 0.6499, 0.3557, 0.4993], ["Sc", 0.752, 0.0928, 0.4995], ["O", 0.0445, 0.4856, 0.3904], ["O", 0.913, 0.2744, 0.4723], ["Sc", 0.4941, 0.4957, 0.419], ["Sc", 0.4095, 0.1064, 0.2849], ["Sc", 0.1791, 0.3971, 0.6363], ["O", 0.0426, 0.9077, 0.4031], ["O", 0.3562, 0.8016, 0.6216], ["O", 0.5134, 0.3194, 0.8421], ["O", 0.5901, 0.9121, 0.3249], ["O", 0.286, 0.6255, 0.7523], ["O", 0.8093, 0.4627, 0.7754], ["O", 0.3935, 0.1909, 0.7479], ["O", 0.6618, 0.9009, 0.5592], ["O", 0.1533, 0.769, 0.7774], ["O", 0.9404, 0.6463, 0.4637], ["O", 0.4469, 0.852, 0.4868], ["Sc", 0.5843, 0.9591, 0.7482], ["Sc", 0.0462, 0.1828, 0.7275], ["O", 0.4859, 0.2993, 0.2624], ["O", 0.5918, 0.7691, 0.7181], ["O", 0.9849, 0.6723, 0.3432], ["O", 0.1299, 0.8309, 0.6693], ["Sc", 0.7466, 0.5594, 0.4991], ["O", 0.7994, 0.2397, 0.5752], ["O", 0.8859, 0.9533, 0.6483], ["Sc", 0.3889, 0.9517, 0.4366], ["O", 0.9764, 0.2583, 0.6614], ["Sc", 0.0416, 0.2122, 0.2833], ["O", 0.9961, 0.0223, 0.3023], ["O", 0.9103, 0.074, 0.5496], ["O", 0.1851, 0.5783, 0.8675], ["O", 0.3163, 0.0865, 0.636], ["Sc", 0.9425, 0.6597, 0.7578], ["O", 0.1966, 0.0324, 0.8264], ["O", 0.8271, 0.7895, 0.4831], ["O", 0.2025, 0.818, 0.4843], ["O", 0.906, 0.8073, 0.7865], ["Sc", 0.4474, 0.0028, 0.6389], ["O", 0.155, 0.0466, 0.539], ["O", 0.1964, 0.316, 0.3571], ["Sc", 0.3105, 0.2453, 0.816], ["O", 0.2371, 0.27, 0.6026], ["Sc", 0.3903, 0.8549, 0.3022], ["O", 0.7998, 0.5133, 0.2683], ["Sc", 0.2547, 0.1848, 0.4119], ["Sc", 0.6802, 0.0825, 0.369], ["O", 0.4536, 0.3178, 0.3813], ["O", 0.0145, 0.5603, 0.6926], ["Sc", 0.2854, 0.733, 0.8234], ["O", 0.3781, 0.5503, 0.6458], ["O", 0.501, 0.0141, 0.24], ["O", 0.0875, 0.5995, 0.5703], ["Sc", 0.8182, 0.0909, 0.6242], ["Sc", 0.105, 0.6774, 0.4094], ["Sc", 0.6247, 0.4295, 0.3158], ["Sc", 0.8714, 0.3666, 0.7182], ["O", 0.1219, 0.0569, 0.7128], ["H", 0.3329, 0.5994, 0.265], ["H", 0.8557, 0.6081, 0.2592], ["H", 0.5938, 0.0356, 0.2418], ["H", 0.031, 0.4185, 0.2365], ["H", 0.5509, 0.8595, 0.8605], ["H", 0.8656, 0.0256, 0.9151], ["H", 0.5571, 0.3819, 0.8737], ["H", 0.9639, 0.3784, 0.8966]]}, "definitions": "The barrier for holes is the channel's valence edge less the insulator's, and that for electrons is the insulator's conduction edge less the channel's. By our own rule, the glass's valence edge passes over one filled level for every 20 anions, which in oxides usually puts it 0.2 to 0.7 eV under the highest, and with nitrogen can put it further. Its conduction edge passes over up to as many empty levels that are spread over fewer than ten atoms.", "run_times": ["r²SCAN and HSE06 on the channel in our DFT code, 2 runs (3 to 12 atoms): 24 to 45 s each on 16 vCPUs (AMD EPYC, Intel Xeon).", "melt, quench and vibrations of the glass with PET-MAD, 6 runs (105 atoms): 959 to 2,937 s each on 4 vCPUs (AMD EPYC, Intel Xeon).", "r²SCAN relaxation of the glass in our DFT code, 6 runs (105 atoms): 75 to 466 s each on 16 vCPUs (AMD EPYC, Intel Xeon).", "levels of the glass in our DFT code, once with HSE06 and twice with dielectric-dependent PBE0, 6 runs (105 atoms): 253 to 497 s each on 16 vCPUs (AMD EPYC).", "melt and quench of the film with PET-MAD, 16 runs (137 atoms): 1,564 to 3,142 s each on 4 vCPUs (AMD EPYC).", "relaxation of the sheet on the film with PET-MAD and D3, 16 runs (173 atoms): 366 to 597 s each on 4 vCPUs (AMD EPYC, Intel Xeon).", "r²SCAN+rVV10 relaxation of the stack in our DFT code, 16 runs (173 atoms): 78 to 291 s each on 16 vCPUs (AMD EPYC, Intel Xeon)."]}